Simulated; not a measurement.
{"formula": "La5O2NS4", "space_group": "C2/m", "property": "relaxed structure and formation energy", "method": {"name": "r²SCAN", "program": "dft", "known_error": "On compounds other than oxides and halides in our tests, it missed measured formation enthalpies by 0.06 eV per atom and volumes by 1.6% on average. Its competing phases and elements may have used any of our builds. Put on one zero, their energies agreed within 0.13 meV per atom in nine of ten, but about one magnetic run in fifty ended in another state."}, "notes": ["A learned potential took the relaxation's first steps, and DFT finished it. No distortion of lower symmetry was looked for, except any that an order of spins or orbitals brings, so the crystal may be unstable against one.", "The hull is built from a list of measured and predicted phases of these elements, in the same method. Most of those were relaxed by a learned potential and then loosely by DFT, which in a few left the potential's cell as it was.", "A label such as La1 counts that element's sites, in the structure's order.", "Our list of phases has no other structure of this formula, so none was compared.", "The gap in r²SCAN is typically 20 to 30% too narrow, by our tests."], "structure": {"cell": {"a": 15.785, "b": 4.097, "c": 16.789, "beta": 101.03}, "sites": [["La", "4i", 0.0165, 0, 0.1673], ["La", "4i", 0.0777, 0, 0.5933], ["La", "4i", 0.2666, 0, 0.2064], ["La", "4i", 0.3591, 0, 0.5859], ["La", "4i", 0.3756, 0, 0.9755], ["O", "4i", 0.138, 0, 0.0964], ["O", "4i", 0.4966, 0, 0.0857], ["N", "4i", 0.0728, 0, 0.4504], ["S", "4i", 0.1786, 0, 0.9005], ["S", "4i", 0.2869, 0, 0.4057], ["S", "4i", 0.3426, 0, 0.7567], ["S", "4i", 0.453, 0, 0.2835]], "relaxed_in": "r²SCAN", "before_relaxation": {"source": "a calculated one from the Materials Project", "space_group": "C2/m", "cell": {"a": 15.741, "b": 4.097, "c": 16.835, "beta": 101.09}, "sites": [["La", "4i", 0.018, 0, 0.1683], ["La", "4i", 0.0785, 0, 0.5927], ["La", "4i", 0.2679, 0, 0.2057], ["La", "4i", 0.3594, 0, 0.5857], ["La", "4i", 0.3755, 0, 0.9759], ["O", "4i", 0.1394, 0, 0.0965], ["O", "4i", 0.4975, 0, 0.0862], ["N", "4i", 0.0727, 0, 0.4503], ["S", "4i", 0.1775, 0, 0.9008], ["S", "4i", 0.287, 0, 0.407], ["S", "4i", 0.3404, 0, 0.7558], ["S", "4i", 0.4542, 0, 0.2844]]}}, "values": {"formation_energy_eV_per_atom": -2.805, "energy_above_hull_meV_per_atom": 3, "cohesive_energy_eV_per_atom": 6.3, "band_gap_eV": 1.71, "gap_is_direct": false, "least_direct_gap_eV": 2.14, "density_g_per_cm3": 5.41, "volume_Å3_per_atom": 22.2, "magnetic_order": "none", "dimensions_of_bonding": 3, "is_polar": false, "nearest_neighbours_Å": {"La–N": 2.35, "La–O": 2.37, "La–S": 2.82}, "neighbours": {"La1": "3 O (1 at 2.44 and 2 at 2.45 Å) and 5 S (1 at 3.07, 2 at 3.11 and 2 at 3.12 Å)", "La2": "2 N at 2.35 and 2.39 Å (81° apart) and 4 S (2 at 2.96 and 2 at 3.02 Å) [LaN₂S₄ trigonal prism]", "La3": "1 O at 2.47 Å and 6 S at 2.82 to 3.30 Å", "La4": "2 N at 2.44 Å (114° apart) and 5 S at 2.93 to 3.33 Å", "La5": "4 O (2 at 2.37, 1 at 2.39 and 1 at 2.43 Å) and 3 S (1 at 3.12 and 2 at 3.15 Å) [1 more S at 3.61 Å]", "O1 and O2": "4 La at 2.37 to 2.47 Å", "N": "4 La (1 at 2.35, 1 at 2.39 and 2 at 2.44 Å)", "S1 and S2": "6 La at 2.96 to 3.30 Å", "S3": "5 La (2 at 2.82, 1 at 2.93 and 2 at 3.11 Å)", "S4": "6 La at 2.98 to 3.33 Å"}, "shortest_distances_of_other_pairs_Å": {"La–La": 3.59}, "lowest_mixture_of_other_formulas": [{"formula": "La3NS3", "space_group": "Pnma", "share_of_atoms": 0.583, "formation_energy_eV_per_atom": -2.343, "structure_is_from": "the Materials Project"}, {"formula": "La2O2S", "space_group": "P-3m1", "share_of_atoms": 0.417, "formation_energy_eV_per_atom": -3.46, "structure_is_from": "the Materials Project"}], "energy_above_that_mixture_meV_per_atom": 3}, "notes_on_the_results": {"notes": ["Through its 0 to 4 O, 0 to 2 N and 3 to 6 S, each La shares faces with 0 to 3 La, edges with 9 to 13 La, and corners with 3 to 6 La.", "The formation energy is relative to double hcp La, O₂ molecules, N₂ molecules and orthorhombic S₈.", "The relaxed crystal is itself among the listed phases, one from the Materials Project, and the Materials Project or the COD lists a sample in its space group.", "No moments survive from a start with parallel spins.", "The band gap is indirect, from a point near k = (0, 0.51, 0) to the zone-boundary point k = (1, 0, 0). The least direct gap lies at a point near k = (0, 0.49, 0.5). Here k is in the reciprocal axes of the conventional cell."]}, "run_times": {"relaxation_and_ground_state": ["r²SCAN single point, 2 runs (24 atoms): 13 s (24 k-points, spin-polarised) and 17 s (80 k-points) on 16 vCPUs (AMD EPYC).", "r²SCAN relaxation (24 atoms, 24 k-points, 6 steps): 15 s on 16 vCPUs (AMD EPYC).", "r²SCAN single point with band energies, 2 runs (24 atoms, 24 k-points): 12 s (bands at 21 k-points) and 16 s (bands at 35 k-points) on 16 vCPUs (AMD EPYC).", "Together these used 19 vCPU-minutes."]}}